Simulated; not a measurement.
{"formula": "Ba(BF4)2", "space_group": "C2/m", "property": "surface energy and band edges", "of": {"face": "(0 0 1)", "termination": "2 F, with B at 0.78 Å beneath it as cut"}, "method": {"name": "r²SCAN on a slab, with HSE06 for the band edges that are marked so", "program": "dft", "known_error": "In our tests on ten faces, ionisation energies were on average 0.4 eV off in HSE06 and 0.8 in r²SCAN, and up to 1.1 and 1.7 too low (MgO), and seven faces' affinities 0.3 and 0.4 eV off on average, and up to 0.9 and 1.2; the surface energy is untested."}, "notes": ["The band edges are the crystal's own, and leave out the face's states in the gap.", "The cut breaks 12.7 Ba–F (2.76 Å) bonds per nm², for the two new faces together.", "The slab is bare and stoichiometric. A learned potential (PET-OMat) chose its cut and starting positions, from which r²SCAN relaxed it, with its middle held. A reconstruction may have been missed.", "The remaining notes are on the crystal's structure and ground state.", "The gap of a halide in r²SCAN is typically 25 to 35% too narrow, by our tests."], "caution": "Some of these results are doubtful; see the notes after them.", "structure": {"cell": {"a": 12.531, "b": 5.024, "c": 4.746, "beta": 111.95}, "sites": [["Ba", "2a", 0, 0, 0], ["B", "4i", 0.3481, 0, 0.2873], ["F", "4i", 0.2293, 0, 0.1421], ["F", "4i", 0.4004, 0, 0.0686], ["F", "8j", 0.1153, 0.2711, 0.5345]], "relaxed_in": "r²SCAN", "starting_structure": "a measured one from the Crystallography Open Database", "slab": {"atoms": 55, "thickness_A": 22.0, "surface_cell": {"a": 5.02, "b": 6.75, "gamma": 111.8}}}, "values": {"surface_energy_J_per_m2": 0.27, "ionisation_energy_eV": 10.32, "electron_affinity_eV": 1.16, "ionisation_energy_hse06_eV": 11.51, "electron_affinity_hse06_eV": 0.89, "gap_at_face_eV": 8.73, "filled_surface_states_above_valence_top_eV": 0.44, "tensile_surface_stress_averaged_over_directions_N_per_m": 0.5, "outer_atoms_move_out_from_slab_middle_A": {"F": -0.27}}, "ground_state": {"method": "r²SCAN", "program": "dft", "energy_above_hull_meV_per_atom": 0, "magnetic_order": "none"}, "notes_on_the_results": {"notes": ["The gap is wider than any in our tests, so the band edges may be off by more than in those."]}, "run_times": {"this_property": ["The learned potential PET-OMat, first guess at the structure, which DFT may not use (11 atoms): 8 s on 4 vCPUs (AMD EPYC).", "The learned potential PET-OMat, screening and relaxations of candidate slabs, 3 runs (at most 128 atoms): from 80 s (1 face) to 12 min (15 faces) on 16 vCPUs (AMD EPYC), summing to 15 min.", "r²SCAN relaxation in a fixed cell, 6 runs (cell with vacuum): from 18 s (33 atoms, 16 k-points, 6 steps) to 41 s (55 atoms, 9 k-points, 5 steps) on 16 vCPUs (Intel Xeon), summing to 2.9 min.", "r²SCAN single point, 4 runs (cell with vacuum): from 15 s (33 atoms, 9 k-points) to 34 s (55 atoms, 16 k-points) on 16 vCPUs (Intel Xeon), summing to 93 s.", "r²SCAN single point, 8 runs: from 10 s (11 atoms, 63 k-points) to 49 s (33 atoms, 16 k-points, cell with vacuum) on 4 vCPUs (Intel Xeon), summing to 3.2 min.", "r²SCAN single point with band energies, 3 runs (cell with vacuum): from 43 s (55 atoms, 9 k-points, bands at 20 k-points) to 51 s (55 atoms, 16 k-points, bands at 26 k-points) on 16 vCPUs (Intel Xeon), summing to 2.3 min.", "r²SCAN single point with band energies, 2 runs (11 atoms, bands at 1 k-point): 8 s (32 k-points) and 8 s (48 k-points) on 4 vCPUs (Intel Xeon).", "HSE06 single point with band energies (11 atoms, 32 k-points, bands at 1 k-point): 5 s on 16 vCPUs (AMD EPYC).", "HSE06 single point, 3 runs (cell with vacuum): from 25 s (33 atoms, 4 k-points) to 40 s (33 atoms, 9 k-points) on 16 vCPUs (Intel Xeon), summing to 91 s.", "Together these used 6.5 vCPU-hours.", "These runs were for 3 cuts of its faces together."]}}